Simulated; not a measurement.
{"formula": "BaO", "space_group": "P6_3/mmc", "property": "lattice thermal conductivity", "of": {"temperature_K": 600}, "method": {"name": "the phonons' Boltzmann equation with three-phonon, four-phonon and isotope scattering, and wave-like tunnelling between branches, on forces from r²SCAN", "program": "The DFT code, phono3py 4.13 and FourPhonon 1.3, with our own scripts for the force constants", "known_error": "In our tests near 300 K, some in PBEsol, crystals that were too anharmonic for this method or had imaginary modes came out at 0.3 to 4 times the measured value."}, "notes": ["An element's sites are numbered in the order in which the structure lists them.", "Wavevectors q are in the reciprocal axes of the conventional cell.", "The remaining notes are on the crystal's structure and ground state.", "The gap in r²SCAN is typically 20 to 30% too narrow, by our tests."], "caution": "Some of these results are doubtful; see the notes after them.", "structure": {"cell": {"a": 3.865, "c": 52.048}, "sites": [["Ba", "2a", 0, 0, 0], ["Ba", "2c", "1/3", "2/3", 0.25], ["Ba", "4e", 0, 0, 0.1252], ["Ba", "4f", "1/3", "2/3", 0.0626], ["Ba", "4f", "1/3", "2/3", 0.6874], ["O", "4e", 0, 0, 0.2184], ["O", "4f", "1/3", "2/3", 0.1563], ["O", "4f", "1/3", "2/3", 0.531], ["O", "4f", "1/3", "2/3", 0.5942]], "relaxed_in": "r²SCAN", "starting_structure": "a calculated one from the Materials Project"}, "values": {"conductivity_W_per_m_K": null}, "ground_state": {"method": "r²SCAN", "program": "dft", "energy_above_hull_meV_per_atom": 10, "magnetic_order": "none"}, "notes_on_the_results": {"notes": ["The conductivity isn't settled, since at 600 K the calculated widths of its phonons are on average 17.1% of their frequencies, counting none as over 100%, and we trust this perturbation theory only up to 8%. The fitted force constants give no imaginary phonon.", "The solution itself came to 1.41 W/(m K), as a mean over directions. That and the figures below may be far off, and count as no values. In our tests, crystals that were too anharmonic mostly came out at 0.4 to 0.9 times their measured conductivities, but CuI at 4 times. The force constants were fitted to the forces in 44 randomly displaced supercells, with Born charges found by perturbation theory with r²SCAN.", "By direction, the solution came to 1.35 W/(m K) in the plane of a and b, and 1.53 along c. These values by direction aren't settled, since the mesh of phonons is too coarse for them.", "The heat capacity is 1.94 MJ/(m³ K). In displacements as large as classical thermal motion's, the cubic forces are 25% of the harmonic ones. The strongest bonds set that figure, which says little of a loosely held atom. Over all the modes, most of which carry little heat, the phonons' widths are on average 17.1% of their frequencies. Four-phonon collisions make 24% of the scattering of those that carry the heat.", "Half of the heat is carried by phonons below 75 cm⁻¹, and nine tenths below 326, in a spectrum that reaches 417. Half is carried by free paths of over 1.8 nm, in modes that hold 6.1% of the heat capacity. Half is carried by phonons that are faster than 2.0 km/s, and half by those that live longer than 1.0 ps. These medians follow whichever modes still carry the heat, so more scattering can raise them.", "By frequency, in steps of 50 cm⁻¹ from zero, the shares of the heat are 25, 44, 11, 3, 1, 3, 6 and 7%. By branch, counted from the lowest at each wavevector, the first 6 carry 3, 5, 2, 2, 4 and 2%, and the other 90 together 83%.", "These are the 8 modes with the largest shares of the heat on this mesh of 147 wavevectors, each with its number of equivalent wavevectors, its frequency, speed and lifetime, and their joint share: branch 19 at q = (1/7, 0, 1/3), ×12, 61 cm⁻¹, 3.9 km/s, 1.5 ps, 4.7%; branch 8 at q = (0, 0, 1/3), ×2, 21 cm⁻¹, 4.8 km/s, 15 ps, 3.9%; branch 2 at q = (1/7, 0, 1/3), ×12, 31 cm⁻¹, 1.9 km/s, 3.4 ps, 2.5%; branch 5 at q = (0, 0, 1/3), ×2, 10 cm⁻¹, 4.8 km/s, 98 ps, 2.5%; branch 18 at q = (1/7, 0, 0), ×6, 61 cm⁻¹, 4.0 km/s, 1.5 ps, 2.5%; branch 15 at q = (0, 0, 1/3), ×2, 41 cm⁻¹, 4.7 km/s, 7.7 ps, 1.9%; branch 20 at q = (1/7, 0, 1/3), ×12, 63 cm⁻¹, 3.5 km/s, 1.9 ps, 1.6%; branch 2 at q = (1/7, 0, 0), ×6, 31 cm⁻¹, 1.9 km/s, 3.8 ps, 1.5%. The modes nearest Γ also stand for the longer waves that the mesh misses, so their shares, and those of the lowest frequencies, depend on the mesh. The four-phonon rates are sampled at random, so the lifetime and share of a mode that is scattered mostly that way can be far off.", "It would be 21% higher without four-phonon scattering, 1% higher with one isotope of each element, and 1% lower by relaxation times, which treat every collision as resisting the flow. Tunnelling between modes gives 41% of it, or 0.57 W/(m K), which is left out of the shares of the heat above. Our own correction for the longest sound waves, which phono3py's mesh samples poorly, has taken 9% off the conductivity. In grains of 100 nm, whose walls scatter every phonon, it is 1.38 W/(m K), or 98% as much. That includes 0.57 W/(m K) of tunnelling, which was calculated again with the walls' scattering added to the modes' widths. Of the heat in those grains, tunnelling aside, half is carried below 76 cm⁻¹ and nine tenths below 329, and the lowest three branches carry 9%. Tunnelling isn't calculated again for the mean values without four-phonon scattering and with one isotope of each element, but is held at 0.57 W/(m K).", "By the fitted force constants, the lowest optical mode at Γ is 13 cm⁻¹, moving the atoms mostly perpendicular to c, with 90% of its kinetic energy on Ba (37% on Ba5 and 26% on Ba3) and 10% on O; and the lowest mode of the waves that double the cell, at A, is 7 cm⁻¹, moving the atoms mostly perpendicular to c, with 90% of its kinetic energy on Ba (23% on Ba5 and 23% on Ba3) and 10% on O. Under 40 cm⁻¹ the fit can be off by tens of cm⁻¹, and can hide a weak instability. A mode can be low because its atoms are heavy, so these shares needn't show which atom is held most loosely.", "At 600 K its phonons are strongly damped. Heat then also shifts their frequencies, which is left out, and can change the value by a third or more.", "In its harmonic spectrum, by frozen waves, a mode at Γ or on the zone's boundary is too soft, beside the calculation's noise, to be sure of its frequency or that it's real.", "The remaining notes are on the crystal's structure and ground state.", "The crystal's relaxation began in space group Cmcm with 32 atoms in the primitive cell, and ended within 0.03 Å of the higher symmetry of space group P6_3/mmc.", "The crystal lies 10 meV per atom above another structure of this formula, a measured one (COD 9008599) in space group Fm-3m."]}, "run_times": {"this_property": ["Drawing of randomly displaced supercells: 2 s on 4 vCPUs (Intel Xeon).", "r²SCAN single point, 48 runs: from 18 s (96 atoms, 4 k-points) to 69 s (160 atoms, 5 k-points) on 16 vCPUs, summing to 33 min.", "r²SCAN DFPT permittivity and Born charges with their ground state (32 atoms, 49 k-points, further k-points of its own for the field's response): 87 s on 16 vCPUs (AMD EPYC).", "phono3py and FourPhonon, phonon Boltzmann transport with three-phonon scattering and randomly sampled four-phonon processes, after a fit of force constants to given forces (32 atoms, 147 three-phonon q-points): 13 min on 16 vCPUs (AMD EPYC).", "Together these used 13 vCPU-hours."]}}